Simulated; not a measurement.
{"material": "amorphous Ge₁₁Se₆₆Te₂₃", "nominal_atomic_percent": {"Ge": 11.0, "Se": 66.0, "Te": 23.0}, "how_its_cells_were_made": "A learned potential (a NEP) cooled 6 melts of about 100 atoms (starting temperature 1200 K) at 0.7 K/ps, under 0.3 GPa, and another, PET-MAD, annealed them. VASP, in r²SCAN+rVV10 without spin, then relaxed each glass's atoms and volume at 0 K. The melts were cooled under a load, which was chosen to bring six trial glasses near their measured densities. So fast a quench leaves more disorder than a real glass has, and the composition may really crystallise or unmix.", "cell": "Number 5 of 6. One cell's values scatter about the glass's.", "atoms_in_the_cell": {"Ge": 11, "Se": 66, "Te": 23}, "structure": {"method": "A learned potential's quench, last relaxed in r²SCAN+rVV10 by our DFT code.", "cubic_cell_side_angstrom": 14.832, "positions_angstrom": {"Ge": [[4.94, 11.46, 3.25], [0.19, 9.78, 13.72], [3.14, 5.25, 6.07], [3.8, 9.57, 13.5], [14.21, 7.22, 1.31], [12.56, 5.26, 3.5], [12.46, 9.33, 11.93], [0.79, 3.19, 7.6], [10.86, 5.37, 6.0], [11.19, 5.4, 0.2], [5.71, 6.99, 6.39]], "Se": [[12.54, 14.11, 11.12], [12.76, 9.66, 9.58], [5.1, 2.25, 1.94], [0.8, 14.18, 9.23], [13.7, 3.03, 8.98], [0.42, 9.35, 1.2], [8.8, 5.38, 0.13], [8.69, 2.0, 14.36], [3.07, 7.73, 12.2], [11.91, 7.59, 0.8], [0.53, 5.61, 14.78], [4.1, 10.67, 9.61], [14.33, 4.85, 10.37], [12.57, 3.84, 5.4], [5.77, 10.56, 1.2], [14.48, 6.64, 3.59], [12.03, 14.42, 13.37], [6.53, 5.79, 11.66], [0.04, 9.02, 6.35], [3.1, 11.02, 7.56], [11.98, 6.66, 7.63], [3.75, 14.01, 5.2], [6.54, 10.89, 4.95], [4.93, 8.44, 9.62], [14.7, 13.07, 11.05], [2.78, 2.51, 8.68], [8.12, 7.46, 1.09], [2.05, 11.17, 13.19], [0.94, 5.46, 6.88], [6.95, 3.2, 3.0], [2.06, 0.37, 12.99], [14.33, 10.35, 4.51], [9.47, 11.25, 14.12], [7.55, 6.66, 4.93], [6.51, 8.65, 7.88], [4.2, 8.81, 0.9], [10.68, 10.13, 8.68], [5.32, 0.55, 10.14], [8.98, 0.57, 10.44], [10.77, 13.89, 2.02], [0.85, 10.41, 8.06], [14.41, 1.01, 1.02], [13.16, 11.2, 13.27], [2.86, 10.53, 3.9], [12.91, 1.64, 14.08], [10.58, 6.49, 3.93], [12.28, 3.84, 1.64], [14.38, 7.96, 12.33], [9.8, 3.8, 8.94], [5.73, 10.67, 12.58], [10.31, 8.45, 12.44], [10.66, 1.61, 9.16], [8.83, 4.42, 6.86], [5.03, 5.0, 7.52], [8.81, 12.92, 7.82], [6.57, 13.54, 0.34], [12.09, 4.8, 12.95], [1.06, 3.83, 11.81], [0.57, 1.48, 5.94], [6.64, 13.58, 7.01], [4.81, 13.84, 3.1], [3.68, 7.4, 5.2], [2.88, 2.35, 13.98], [10.29, 1.31, 2.73], [12.29, 11.77, 5.24], [3.44, 3.34, 4.7]], "Te": [[1.6, 12.63, 4.74], [11.24, 10.94, 1.06], [5.98, 3.04, 10.97], [1.43, 3.18, 3.19], [8.29, 12.31, 3.72], [13.94, 13.13, 7.54], [10.33, 13.78, 5.97], [10.77, 6.28, 11.21], [6.1, 1.06, 7.77], [2.52, 5.09, 1.41], [13.0, 0.74, 6.64], [8.2, 1.34, 4.19], [0.99, 13.96, 0.12], [6.27, 6.83, 2.65], [9.74, 10.05, 3.22], [5.49, 2.36, 14.14], [3.16, 4.39, 10.45], [12.99, 13.4, 3.37], [5.18, 13.1, 13.11], [8.8, 2.69, 11.96], [4.52, 5.8, 13.15], [8.91, 13.88, 14.18], [9.76, 7.73, 8.31]]}}, "density": {"method": "The volume that VASP's r²SCAN+rVV10 gave after the learned potential's quench.", "known_error": "It was about 4% under the measured density in 32 chalcogenide glasses and films.", "g_per_cm3": 4.55}, "thermal_conductivity": {"method": "Calculated by the harmonic theory of Allen and Feldman, in r²SCAN+rVV10 without spin, by our plane-wave PAW DFT code. That relaxed the cell's atoms again at its volume, to 0.003 eV/Å, and found its force constants by perturbation theory, at 300 eV and Γ. They were interpolated to 4×4×4 wavevectors. The long-ranged forces of the Born charges are left out in this cell, where the filled and empty levels at that k-point, which may be a defect's, lie within 0.5 eV, and the levels there are smeared by 0.05 eV. A mode's diffusivity sums its couplings to the others by the heat flux, and we gave that sum's delta function a Gaussian's standard deviation of 0.32 meV, which is four spacings of the lower half of the modes. The modes have Bose–Einstein statistics, and the structure is frozen at every temperature. Anharmonicity, the long free paths of sound waves, any electrons' heat and a film's interfaces are left out.", "known_error": "It usually reads low, and it failed its check on changes. For about 35 chalcogenide glasses and films at room temperature, it gave a median of about 0.75 of the measured value, and 0.6 to 1.15 for eight in ten. Most bulk selenides read about 0.7, as did Ge₂Sb₂Te₅, the best-measured film, while one laboratory's films and two Te-rich glasses mostly read high. It followed the changes among bulk Ge–Ga–Se glasses, but among like tellurides it did worse than assuming none. Other temperatures are unchecked, and many such glasses soften or crystallise below 600 K.", "at_300_k_w_per_m_k": 0.128, "along_x_y_and_z_at_300_k_w_per_m_k": [0.133, 0.107, 0.144], "by_temperature_w_per_m_k": {"100 K": 0.12, "150 K": 0.125, "200 K": 0.127, "250 K": 0.128, "300 K": 0.128, "400 K": 0.129, "500 K": 0.129, "600 K": 0.129}}, "run_times": ["r²SCAN+rVV10 relaxation, perturbation theory and Allen–Feldman sums in our DFT code (100 atoms): 3,022 s on 16 vCPUs (AMD EPYC)."]}